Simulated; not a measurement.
{"formula": "SrLa2WO7", "space_group": "P2_1/c", "property": "effective masses", "method": {"name": "r²SCAN without spin–orbit coupling or phonons, as the bare bands' conductivity masses, averaged over each edge's carriers at 300 K", "program": "The DFT code and BoltzTraP2 26.3.1"}, "notes": ["A carrier's mass is the harmonic mean over directions.", "The distance to the next band is the least at one k-point, among the states within 0.1 eV of the edge.", "Spin–orbit coupling on its heavy atoms can change the masses markedly.", "Coordinates of k are in the reciprocal axes of the conventional cell.", "The remaining notes are on the crystal's structure and ground state.", "In a wide-gap oxide of Ti, V, Nb, Ta, Mo or W, the gap in r²SCAN is typically 0 to 15% below the measured edge of absorption, by our tests."], "caution": "Some of these results are doubtful; see the notes after them.", "structure": {"cell": {"a": 8.849, "b": 5.786, "c": 12.675, "beta": 105.13}, "sites": [["Sr", "4e", 0.011, 0.0142, 0.365], ["La", "4e", 0.2991, 0.515, 0.4173], ["La", "4e", 0.4297, 0.014, 0.6306], ["W", "4e", 0.212, 0.0382, 0.1646], ["O", "4e", 0.0009, 0.5538, 0.3353], ["O", "4e", 0.1809, 0.2441, 0.0359], ["O", "4e", 0.1941, 0.7266, 0.5748], ["O", "4e", 0.2412, 0.1584, 0.7412], ["O", "4e", 0.259, 0.6139, 0.8022], ["O", "4e", 0.4359, 0.0533, 0.178], ["O", "4e", 0.4951, 0.2411, 0.4896]], "relaxed_in": "r²SCAN", "starting_structure": "a calculated one from the Materials Project"}, "values": {"electron_mass_mₑ": 3.6, "electron_masses_by_direction_mₑ": {"at 6° from the normal to the bc plane": 2.8, "along b": 4.0, "at 6° from c": 4.5}, "electron_density_of_states_mass_mₑ": 4.9, "effective_density_of_conduction_states_at_300_K_per_cm3": 2.7e+20, "conduction_bottom_at": "near k = (0, 0.29, 0)", "distance_to_the_next_conduction_band_eV": 0.0, "hole_mass_mₑ": 7.3, "hole_masses_by_direction_mₑ": {"at 3° from [10−1]": 5.0, "along b": 6.7, "at 24° from [101]": 15}, "hole_density_of_states_mass_mₑ": 8.4, "effective_density_of_valence_states_at_300_K_per_cm3": 6.1e+20, "valence_top_at": "near k = (0.2, 0, 0.24)", "distance_to_the_next_valence_band_eV": 0.0}, "ground_state": {"method": "r²SCAN", "program": "dft", "energy_above_hull_meV_per_atom": 0, "magnetic_order": "none"}, "notes_on_the_results": {"on_the_method": {"known_error": "We have no test on bands as narrow as its electrons' and holes', whose masses depend strongly on the functional, and whose real carriers often hop as small polarons."}}, "run_times": {"this_property": ["r²SCAN single point with band energies, 7 runs (44 atoms, 18 k-points): from 12 s (bands at 2 k-points) to 3.5 min (bands at 320 k-points) on 16 vCPUs (AMD EPYC), summing to 13 min.", "BoltzTraP2, band interpolation and Boltzmann transport (44 atoms, 20 bands, 659 irreducible k-points): 24 s on 4 vCPUs (AMD EPYC).", "Together these used 3.5 vCPU-hours."]}}